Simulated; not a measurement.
{"film": "amorphous InGaZnO₄", "defect": "one H in an oxygen vacancy", "series": "Single H atoms in oxygen vacancies in amorphous InGaZnO₄, from site to site", "method": "Plane-wave PAW DFT in our DFT code, at the one k-point (¼, ¼, ¼) and at the film's own fixed lattice. r²SCAN found the structures, with the middle of a smooth cutoff at 330 eV in the searches and then at 540 eV. HSE06, DD-PBE0 and HISS are single points at those structures, at 510 eV. DD-PBE0 has 1/ε∞ = 0.276 of exact exchange, by the film's calculated ε∞, and HISS is a double range-separated hybrid. An even number of electrons was relaxed without spin, and then tested for a lower magnetic state in r²SCAN, but in the hybrids only at saddles with a narrow gap. \"HSE06, relaxed\" is no single point, but has each structure converged again in HSE06. At each charge DFT relaxed starting structures about the site, and for a full shell that stayed there a learned potential proposed more. The lowest form at the site was taken, which needn't be the lowest in the cell. Where hops were searched, it then settled, step by step, into any lower minimum that it reaches with its electrons kept, either over less than 0.2 eV or, if that minimum is no hop away, by a way no higher than its lowest hop. Values are for the settled form unless they say otherwise. Only forms with the H on metal were searched, and a hydroxyl beside trapped electrons may lie lower. Further electrons count as the defect's if a metal within 4.2 Å of the H has a good share of them, so their trap may be a new bond beside it. Some starts at −1 moved metals or an O by 1 to 3 Å to make room for one, and how fast such a form arises is unknown. The learned potential followed up only the first round of those starts, and only where that gave a new or lower form. A formation energy has the Fermi level at the conduction edge, counts O from ½O₂ and H from ½H₂ at rest, and has Kumagai and Oba's correction for a charge's images. A level (q/q′) is the Fermi level at which those charges tie. Levels are counted from the same method's conduction edge in the perfect cell, with its atoms at rest, so a negative one is in the gap and a positive one in the band. That edge is at Γ, from a 2×2×2 mesh. Electrons that spread over more than a quarter of the atoms are the band's, and give no value. Atoms' shares and charges, lengths and harmonic wavenumbers are r²SCAN's. A free energy adds the ideal gas and three modes for each atom that comes or goes, and no other change in the film's vibrations or edges. To see whether the glass itself had relaxed, each full shell's form was undone, with any missing O put back in the best of up to 25 holes. A form one hop away wasn't, and may include such a gain. It's the end of one of the lowest few hops, and others may end lower. In, Ga and Zn count as bonded to O within 2.65, 2.35 and 2.5 Å, and to H within 2.45, 2.2 and 2.25. A bond to O is broken or made if it passes that by 0.15 Å on both sides. Coordinates are in Å from the O, the vacant site, the H or the middle of two H.", "film's_making": "The film is modelled by 8 cubic, periodic and stoichiometric cells of 168 atoms, with no surface and no hydrogen of their own. A learned potential cooled each from a melt, at 10 K/ps from 1,900 to 700 K, at no pressure. r²SCAN relaxed the cells to zero pressure, though a cube keeps a shear stress of about 1 GPa, and aged them: it put a vacancy (neutral, and +2) or a proton at each O, or a hydride beside each metal atom, relaxed, undid that and relaxed again, and kept any form that was over 0.04 eV lower with no O–O or metal–metal bond. A wider search can still find lower ones. A sputtered or ALD film isn't made so, and its structure may differ.", "known_errors": "At 34 sites r²SCAN's search was repeated with twice the effort and another seed. Of their 60 forms, 49 kept their energy within 0.05 eV. Seven came out lower, by up to 0.4 eV (about 30% of r²SCAN's gap), and four higher, by up to 0.75. Forms in five compositions were relaxed again in cells eight times as large, in r²SCAN at the lower cutoff and with no new search. Some bare vacancies then gave their electrons to the band, and fell by 0.4 to 1.5 eV (30% of r²SCAN's gap or more), so the small cell can hold forms that a film wouldn't. They were all three neutral ones whose filled level lay within 0.3 eV of the conduction edge, three of 13 from there to 0.7, and seven of nine at +1 within 0.6, but none of 13 deeper forms. With electrons kept at the defect, 39 levels moved by 0.05 eV (root mean square; 4% of that gap), and 81 formation energies by 0.06, but 20 others, in which more than five atoms move over 0.5 Å, by 0.18 (15%). At the same structures, 16 r²SCAN levels differed in VASP by 0.04 eV, and 40 formation energies by 0.07 (root mean squares; 3 and 5% of the gap). From each method's conduction edge, 29 levels lay on average 0.57 eV higher in r²SCAN than in the RPA with G₀W₀'s edge, and 0.40 higher in HSE06 (19 and 14% of G₀W₀'s gap). DD-PBE0's and HISS's differed from the RPA's by 2 and 5% of it (root mean squares), though their gaps are 17% wider. Those tests were made before starts that rearrange the film were added at −1. With about twice the starts, that form's energy then stayed within 0.05 eV at 11 of 16 sites, fell at two, by up to 0.7 eV (about half of r²SCAN's gap), and rose at three, by up to 0.5. In cells eight times as large, 20 forms with two electrons trapped beside one H were relaxed again too. Five of the nine whose filled level lay over r²SCAN's conduction edge or within 0.3 eV of it gave them to the band, but none of 11 deeper ones. With their electrons kept, their levels moved by 0.05 eV (root mean square; 3% of r²SCAN's gap). ", "lab_check": "We found no measured thermodynamic level or formation energy of this defect in an amorphous film, so those and their trends with composition are unchecked. In crystalline ZnO, r²SCAN makes H on an O site a shallow donor, as is observed. Five of hydrogen's harmonic wavenumbers in crystalline ZnO and In₂O₃ were 5.3% from measured ones in r²SCAN (root mean square, with the stretches' anharmonicity taken out), which just misses our bar of 5%. This defect's two were 8% low and 5% high. HSE06's gap of amorphous InGaZnO₄ is 21% under measured ones, and DD-PBE0's and HISS's are 8 to 9% over.", "cell": {"atoms": "In24 Ga24 Zn24 O96", "side_Å": 12.84, "film's_density_g/cm³": 5.84}, "site": "cell 5, site 96 (InGa2Zn), an O that was chosen at random, apart from its cell's others", "that_O_in_the_perfect_film": {"its_metals_(and_how_many_O_each_has)": "Ga at 1.86 Å (4 O), Ga at 1.90 Å (4 O), Zn at 2.06 Å (5 O), In at 2.29 Å (6 O)", "Bader_charge_e": -1.31, "electron's_potential_energy_over_the_mean_at_O_eV": -0.45, "atoms_within_3.5_Å_xyz": "O 0.00 0.00 0.00; Ga -1.58 -0.71 0.68; Ga 0.02 1.75 -0.72; Zn 1.36 -0.90 -1.26; In 1.58 0.71 1.49; O 2.28 0.80 -0.48; O -0.20 -1.74 -2.16; O 0.31 2.66 0.87; O -2.40 0.86 1.20; O -1.28 -1.48 2.29; O -1.72 2.19 -1.22; O -2.56 -1.65 -0.57; O 1.87 -1.11 2.49; O 0.27 1.13 3.11; O 0.93 2.41 -2.21; Ga -1.31 -2.95 -1.31"}, "cell's_gap_eV": {"r²SCAN": 1.36, "HSE06": 2.48, "DD-PBE0": 3.43, "HISS": 3.39, "HSE06, relaxed": 2.52}, "calculated_static_permittivity_in_the_correction": 13.1, "charges": [{"charge": "+1", "starting_structures": "28", "hydrogen_is": "H on metal", "hydrogen": [{"nearest_O_Å": 2.435, "its_metals": "Ga at 1.60 Å (3 O), Zn at 2.18 Å (4 O), In at 2.29 Å (5 O)", "Bader_charge_e": -0.46}], "from_the_chosen_site_Å": 0.62, "film's_change": {"furthest_move": "O by 0.62 Å", "move_over_0.5_Å": "2 O", "bonds_broken": "1 In–O and 1 Zn–O", "bonds_made": "1 Ga–O"}, "atoms_within_3.5_Å_xyz": "H 0.00 0.00 0.00; Ga -1.51 -0.24 0.47; Zn 1.34 -0.31 -1.68; In 1.41 1.28 1.27; O 1.82 1.41 -0.79; O -0.31 -1.01 -2.41; O -1.37 -0.95 2.13; O -2.29 1.38 0.90; O 1.77 -0.54 2.24; Ga 0.13 2.70 -1.18; O -2.66 -1.02 -0.80; Ga -1.42 -2.27 -1.59; O -1.56 2.19 -1.70; O 0.26 3.17 0.61; O -1.06 -3.15 0.03; O 0.15 1.67 2.88; O 2.55 -1.72 -1.56", "H's_wavenumbers_cm⁻¹": [1757, 761, 627], "formation_energy_eV": {"r²SCAN": 3.43, "HSE06": 3.55, "DD-PBE0": 3.99, "HISS": 4.18, "HSE06, relaxed": 3.59}, "of_which_the_images'_correction_in_r²SCAN_eV": 0.1, "a_lower_form_one_hop_away": {"hop": "from H on metal to a hydroxyl", "barrier_in_r²SCAN_eV": 1.35, "formation_energy_eV": {"r²SCAN": 3.29, "HSE06": 3.33, "DD-PBE0": 3.8, "HISS": 4.24, "HSE06, relaxed": 3.37}}, "to_add_for_a_free_energy_eV": {"note": "Those two gases can't be in equilibrium together. In H₂, water sets a far lower potential for O, which wasn't calculated."}}, {"charge": "0", "starting_structures": "11, of which 7 gave electrons to the conduction band", "hydrogen_is": "H on metal", "hydrogen": [{"nearest_O_Å": 2.354, "its_metals": "Ga at 1.61 Å (3 O), In at 2.23 Å (5 O)", "Bader_charge_e": -0.48}], "trapped_electrons": {"of_the_highest_filled_level": "In with 4 O has 19% (and gains 0.32 e), In with 4 O has 18% (and gains 0.33 e)", "closest_of_those_metals": "In–In at 3.19 Å, against 3.50 in the perfect film"}, "from_the_chosen_site_Å": 0.49, "film's_change": {"furthest_move": "O by 2.00 Å", "move_over_0.5_Å": "4 O, 1 Ga and 1 Zn", "bonds_broken": "4 In–O, 1 Ga–O and 2 Zn–O", "bonds_made": "2 In–O, 1 Ga–O and 2 Zn–O"}, "trapped_electrons'_Kohn–Sham_level_eV": {"r²SCAN": -0.89, "HSE06": -1.54, "DD-PBE0": -2.42, "HISS": -2.2, "HSE06, relaxed": -1.52}, "formation_energy_eV": {"r²SCAN": 4.58, "HSE06": 4.61, "DD-PBE0": 4.68, "HISS": 5.09, "HSE06, relaxed": 4.61}}, {"charge": "−1", "starting_structures": "118, of which 58 gave electrons to the conduction band, 3 trapped their charge elsewhere in the film and 5 went to another place or bonding", "hydrogen_is": "H on metal", "hydrogen": [{"nearest_O_Å": 2.355, "its_metals": "Ga at 1.61 Å (3 O), In at 2.26 Å (5 O)", "Bader_charge_e": -0.48}], "trapped_electrons": {"of_the_highest_filled_level": "In with 3 O has 19% (and gains 0.59 e), In with 4 O has 17% (and gains 0.50 e)", "closest_of_those_metals": "In–In at 2.77 Å, against 3.50 in the perfect film"}, "from_the_chosen_site_Å": 0.46, "film's_change": {"furthest_move": "O by 2.12 Å", "move_over_0.5_Å": "3 O, 1 Zn, 1 Ga and 1 In", "bonds_broken": "4 In–O, 1 Ga–O and 2 Zn–O", "bonds_made": "2 In–O, 2 Ga–O and 2 Zn–O"}, "atoms_within_3.5_Å_xyz": "H 0.00 0.00 0.00; Ga -1.51 -0.35 0.41; In 1.48 1.07 1.33; O 1.87 1.23 -0.73; Zn 1.45 -0.47 -1.92; Ga 0.22 2.27 -1.11; O -1.33 -1.03 2.10; O -0.23 -1.27 -2.40; O -2.36 1.24 0.82; O -2.45 -1.43 -0.75; O 1.80 -0.73 2.31; O -1.49 2.05 -1.70; O 0.23 2.99 0.60; Ga -1.01 -2.69 -1.46; O 0.18 1.50 2.90; O 2.59 -1.83 -1.36", "H's_wavenumbers_cm⁻¹": [1768, 736, 626], "trapped_electrons'_Kohn–Sham_level_eV": {"r²SCAN": -0.8, "HSE06": -1.48, "DD-PBE0": -2.35, "HISS": -2.08, "HSE06, relaxed": -1.54}, "formation_energy_eV": {"r²SCAN": 4.05, "HSE06": 3.73, "DD-PBE0": 3.37, "HISS": 3.76, "HSE06, relaxed": 3.69}, "of_which_the_images'_correction_in_r²SCAN_eV": 0.06, "to_add_for_a_free_energy_eV": {"note": "Those two gases can't be in equilibrium together. In H₂, water sets a far lower potential for O, which wasn't calculated."}}], "level_(+1/−1)_from_the_conduction_edge_eV": {"r²SCAN": 0.31, "HSE06": 0.09, "DD-PBE0": -0.31, "HISS": -0.21, "HSE06, relaxed": 0.05}, "that_level_with_the_lower_forms_one_hop_away_eV": {"r²SCAN": 0.38, "HSE06": 0.2, "DD-PBE0": -0.21, "HISS": -0.24, "HSE06, relaxed": 0.16}, "stable_charge_at_the_conduction_edge,_before_any_hop": {"r²SCAN": "+1", "HSE06": "+1", "DD-PBE0": "−1", "HISS": "−1", "HSE06, relaxed": "+1"}, "those_methods_agree_on_it": false, "formation_energy_of_this_site's_vacancy_with_no_H,_before_any_settling_elsewhere,_by_charge_eV": {"+2": {"r²SCAN": 3.39, "HSE06": 3.69, "DD-PBE0": 4.56, "HISS": 4.85, "HSE06, relaxed": 3.77}, "0": {"r²SCAN": 4.21, "HSE06": 4.09, "DD-PBE0": 4.18, "HISS": 4.67, "HSE06, relaxed": 4.09}}, "energy_of_filling_it_from_H₂,_for_each_H,_with_electrons_at_the_conduction_edge_eV": {"from charge 0 to +1": {"r²SCAN": -0.78, "HSE06": -0.54, "DD-PBE0": -0.19, "HISS": -0.49, "HSE06, relaxed": -0.5}, "from charge +2 to +1": {"r²SCAN": 0.05, "HSE06": -0.14, "DD-PBE0": -0.57, "HISS": -0.66, "HSE06, relaxed": -0.17}}, "note_on_the_runs": "A run of rough relaxations has up to four, with the time of all and the steps of the longest.", "run_times": ["rough r²SCAN relaxations of a search, in our DFT code, 62 runs (168 atoms): 52 to 2,491 s each on 4 vCPUs (AMD EPYC, AMD EPYC 9755, Intel Xeon).", "relaxations with a learned potential, and not DFT, 2 runs (168 atoms): 6 s each on one shared H100.", "rough r²SCAN relaxations of a search, in our DFT code, 8 runs (168 atoms): 47 to 281 s each on 8 vCPUs (AMD EPYC).", "r²SCAN relaxation and single point, in our DFT code, 5 runs (168 atoms): 166 to 594 s each on 8 vCPUs (AMD EPYC, AMD EPYC 9755).", "single points in HSE06, DD-PBE0, HISS, with the search for lower states, in our DFT code, 3 runs (168 atoms): 45 to 183 s each on one H100.", "HSE06 relaxation and single point, in our DFT code, 3 runs (168 atoms): 23 to 75 s each on one H100.", "single points in HSE06, DD-PBE0, HISS, with the search for lower states, in our DFT code, 2 runs (168 atoms): 42 to 46 s each on one H200.", "HSE06 relaxation and single point, in our DFT code, 2 runs (168 atoms): 19 to 25 s each on one H200.", "r²SCAN force constants by finite differences, in our DFT code, 3 runs (168 atoms): 192 to 257 s each on 8 vCPUs (AMD EPYC, AMD EPYC 9755).", "the molecule O₂ in each method, in our DFT code (2 atoms): 231 s on 8 vCPUs (AMD EPYC).", "the molecule H₂ in each method, in our DFT code (2 atoms): 114 s on 8 vCPUs (AMD EPYC).", "r²SCAN relaxation and single point, in our DFT code (168 atoms): 12 s on one H200.", "single points in r²SCAN, HSE06, DD-PBE0, HISS, with the search for lower states, in our DFT code (168 atoms): 130 s on one H100.", "single points in HSE06, with the search for lower states, in our DFT code (168 atoms): 35 s on one H200."]}